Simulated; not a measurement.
{"formula": "AgBi2Se3F", "space_group": "P2_1/m", "property": "dielectric response", "method": {"name": "r²SCAN perturbation theory, at 0 K", "program": "dft", "known_error": "In our tests of r²SCAN on salts of Pb or Bi, without spin–orbit coupling, the electronic permittivity was typically 26% too low where it was over 10 (6 crystals)."}, "notes": ["The indices and the reflectance, at normal incidence, hold well below the gap and above the vibrations, and the polarisability is by Clausius and Mossotti's relation. A single permittivity is a mean over directions, and the single index and the reflectance follow from the mean electronic permittivity. The principal indices are listed lowest first, and the birefringence is their spread.", "Tensors have x along a and y in the plane of a and b, and a Born tensor is that of the atom at its site's listed position, with a row for each direction of the field. An element's sites are numbered in the structure's order.", "The listed frequencies are harmonic, at Γ and transverse, with each degenerate set given once. Stability away from Γ wasn't calculated.", "The remaining notes are on the crystal's structure and ground state.", "The ground state's two gaps alone don't show whether spin–orbit coupling has inverted the bands.", "r²SCAN puts Cu's and Ag's filled d levels too high, so such a compound's gap is typically 0.6 to 1.1 eV too narrow, and can close.", "With spin–orbit coupling a gap in r²SCAN is usually too narrow, unless the bands are inverted, so it needn't be nearer the real one than the gap without."], "caution": "Some of these results are doubtful; see the notes after them.", "structure": {"cell": {"a": 6.891, "b": 4.184, "c": 12.413, "beta": 104.92}, "sites": [["Ag", "2e", -0.0389, 0.25, 0.3668], ["Bi", "2e", 0.2254, 0.25, 0.9384], ["Bi", "2e", 0.4481, 0.25, 0.3461], ["Se", "2e", 0.0752, 0.25, 0.1481], ["Se", "2e", 0.3115, 0.25, 0.7233], ["Se", "2e", 0.7596, 0.25, 0.5522], ["F", "2e", 0.609, 0.25, 1.0165]], "relaxed_in": "r²SCAN", "starting_structure": "a calculated one from the Open Quantum Materials Database"}, "values": {"static_permittivity": null, "electronic_permittivity": 14.1, "ionic_permittivity": null, "refractive_index": 3.75, "principal_refractive_indices": [3.307, 3.757, 4.144], "birefringence": 0.837, "reflectance_below_the_gap": 0.335, "electronic_polarisability_Å3_per_formula_unit": 33.6, "static_permittivity_tensor": null, "electronic_permittivity_tensor": [[13.6, 0, -3.1], [0, 14.1, 0], [-3.1, 0, 14.5]], "born_charges_e": [{"site": "Ag", "mean": 1.78, "tensor": [[1.86, 0, -0.12], [0, 1.87, 0], [-0.14, 0, 1.62]]}, {"site": "Bi1", "mean": 5.81, "tensor": [[5.9, 0, -1.57], [0, 5.27, 0], [-1.26, 0, 6.25]]}, {"site": "Bi2", "mean": 5.57, "tensor": [[5.16, 0, -0.33], [0, 6.58, 0], [-0.01, 0, 4.98]]}, {"site": "Se1", "mean": -3.4, "tensor": [[-3.09, 0, 0.01], [0, -2.44, 0], [0.1, 0, -4.66]]}, {"site": "Se2", "mean": -3.84, "tensor": [[-3.92, 0, 2.46], [0, -4.06, 0], [2.81, 0, -3.54]]}, {"site": "Se3", "mean": -3.39, "tensor": [[-2.92, 0, 0.6], [0, -3.92, 0], [0.13, 0, -3.33]]}, {"site": "F", "mean": -2.53, "tensor": [[-2.99, 0, -1.05], [0, -3.3, 0], [-1.64, 0, -1.32]]}], "infrared_active_frequencies_cm-1": [17, 24, 33, 52, 60, 67, 85, 88, 90, 94, 104, 121, 123, 139, 156, 172, 200, 233], "permittivity_that_each_adds": null, "other_optical_frequencies_cm-1": [25, 30, 36, 41, 46, 57, 58, 69, 85, 94, 96, 99, 111, 112, 123, 130, 149, 154, 175, 283, 340], "highest_polar_longitudinal_frequency_cm-1": 260}, "ground_state": {"method": "r²SCAN", "program": "dft", "energy_above_hull_meV_per_atom": 56, "magnetic_order": "none"}, "notes_on_the_results": {"notes": ["The least direct gap is only 1.18 eV in r²SCAN, whose gaps are usually too narrow, and spin–orbit coupling is left out, so the electronic permittivity and the figures that follow from it may be far off.", "The static permittivity is too unsure to count as a result. A polar vibration, at 17 cm⁻¹, is too near zero to tell whether the crystal would distort, since for such a vibration a real frequency under 20 cm⁻¹ can't be told from an imaginary one. As calculated, the static permittivity would be 63.7 along b, and from 64.8 to 236 in the plane of a and c, with a mean of 122. The polar vibrations' mean frequency, weighted by what each adds and taken over inverse squares, is only roughly 23 cm⁻¹.", "The lowest optical vibration's kinetic energy is 42% Bi, 26% Se and 23% Ag, and the highest one's 99% F.", "Spin–orbit coupling more than halves the gap in r²SCAN, so these values, which leave it out, may be far off.", "The structure's symmetry forbids piezoelectricity.", "The remaining notes are on the crystal's structure and ground state.", "The crystal's relaxation moved far from the starting structure."]}, "run_times": {"this_property": ["r²SCAN DFPT Γ-point phonons, permittivity and Born charges with their ground state (14 atoms, 64 k-points, 216-point k-mesh for the density and further k-points of its own for the field's response): 4.3 min on 16 vCPUs (AMD EPYC).", "r²SCAN DFPT Γ-point phonons with their ground state (14 atoms, 252 k-points): 4.1 min on 16 vCPUs (Intel Xeon).", "Together these used 2.3 vCPU-hours."]}}